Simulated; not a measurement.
{"formula": "CaMn5O7", "space_group": "P2_1/m", "property": "altermagnetism and spin splitting", "method": {"name": "r²SCAN+U (U = 1.7 eV on Mn)", "program": "dft", "known_error": "Its classing of a given order agreed with a second analysis for all 137 antiferromagnets in our tests, so it is as sure as the calculated order and structure."}, "notes": ["The remaining notes are on the crystal's structure and ground state.", "In our tests on oxides, the gap in r²SCAN with a U missed measured ones by 0.5 eV on average, and was about as often too wide as too narrow.", "r²SCAN+U can choose the wrong magnetic order, or give one to a crystal that really has none.", "With a U, an order of the d orbitals can distort a crystal far more than it really does."], "structure": {"cell": {"a": 3.123, "b": 18.165, "c": 5.278, "beta": 103.2}, "sites": [["Ca", "2e", 0.1389, 0.25, 0.4112], ["Mn", "2a", 0, 0, 0], ["Mn", "4f", 0.3111, 0.5739, 0.5494], ["Mn", "4f", 0.4037, 0.1543, 0.9236], ["O", "2e", 0.5106, 0.25, 0.1007], ["O", "4f", 0.0156, 0.1031, 0.1907], ["O", "4f", 0.2184, 0.6633, 0.3629], ["O", "4f", 0.3851, 0.0275, 0.709]], "relaxed_in": "r²SCAN+U (U = 1.7 eV on Mn)", "starting_structure": "a calculated one from the Materials Project"}, "values": {"is_altermagnet": false, "largest_spin_moment_within_a_sphere_μB": 4.14, "best_other_order_less_best_altermagnet_meV_per_magnetic_atom": -16}, "ground_state": {"method": "r²SCAN+U", "program": "dft", "energy_above_hull_meV_per_atom": 36, "magnetic_order": "antiferromagnetic"}, "notes_on_the_results": {"notes": ["In the calculated order, spins are opposed in all of the Mn2–Mn2 pairs at 3.03 Å and in all of the Mn1–Mn2 pairs at 3.08 Å. An element's sites are numbered as they come in the structure. The real crystal's pattern can be another.", "It isn't an altermagnet, since a translation takes one spin's atoms to the other's, which makes the two spins' bands the same at every k-point. Of the orders that were searched, the best altermagnet lies 16 meV per Mn higher. That compares the best order of each sort on the structure and k-points of the search's rougher runs, and so leaves out what each gains by relaxing.", "The remaining notes are on the crystal's structure and ground state.", "The search for its ground state included starts in which octahedra of Mn had been given a Jahn–Teller distortion, and the lowest state came from those. Other distortions weren't searched for, so the crystal may be unstable against one.", "Its competing phases had fewer starts in their searches, so one with Mn may have a lower state too, which would raise the energy above the hull."]}}